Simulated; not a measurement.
{"material": "amorphous Si₅₄La₄₀B₆ oxynitride with 35% N", "nominal_atomic_percent": {"B": 2.39, "La": 15.96, "N": 21.04, "O": 39.07, "Si": 21.54}, "how_its_cells_were_made": "The learned potential PET-MAD-S 1.6 cooled 6 melts of about 101 atoms (starting temperature 3900 to 4500 K) at 110 to 120 K/ps, with its pressure corrected to DFT's, to 45% of their starting temperature, and then to 300 K in a few ps. VASP, in r²SCAN+rVV10 without spin, then relaxed each glass's atoms and volume at 0 K. Springs kept the hot anions from pairing. So fast a quench leaves more disorder than a real glass has, and the composition may really crystallise or unmix.", "cell": "Number 2 of 6. One cell's values scatter about the glass's.", "atoms_in_the_cell": {"B": 2, "La": 16, "N": 22, "O": 40, "Si": 23}, "structure": {"method": "A learned potential's quench, last relaxed in r²SCAN+rVV10 by our DFT code.", "cubic_cell_side_angstrom": 11.164, "positions_angstrom": {"B": [[9.6, 3.08, 4.13], [2.27, 7.7, 3.87]], "La": [[0.81, 3.02, 2.06], [10.78, 7.88, 7.4], [2.03, 4.44, 6.64], [3.75, 5.25, 3.61], [10.24, 7.11, 11.12], [5.72, 8.34, 4.55], [9.92, 3.89, 7.61], [6.3, 6.47, 0.34], [6.1, 3.08, 9.2], [3.86, 11.02, 7.0], [5.88, 2.38, 1.82], [7.11, 9.31, 8.55], [9.42, 0.29, 1.67], [0.23, 1.06, 5.22], [2.81, 8.47, 9.91], [10.69, 6.2, 4.17]], "N": [[4.68, 1.5, 10.73], [8.66, 6.61, 2.07], [8.63, 2.6, 9.44], [7.79, 6.16, 7.19], [9.92, 9.02, 2.26], [3.48, 7.72, 3.1], [1.76, 3.39, 4.44], [0.92, 2.29, 7.13], [11.0, 8.69, 9.53], [0.64, 4.85, 0.23], [2.81, 3.5, 10.27], [9.31, 4.31, 3.44], [2.23, 6.95, 5.12], [4.04, 6.07, 9.96], [2.13, 1.34, 0.84], [10.7, 9.63, 4.99], [0.7, 10.97, 2.75], [9.05, 10.75, 10.18], [7.0, 0.1, 2.8], [4.56, 10.16, 9.14], [8.18, 8.4, 4.38], [7.69, 1.74, 0.41]], "O": [[4.3, 3.33, 5.35], [8.81, 9.25, 6.9], [6.65, 4.73, 2.41], [5.65, 6.05, 5.22], [9.65, 5.92, 9.05], [1.01, 4.96, 8.66], [2.62, 9.76, 1.08], [8.48, 11.16, 5.06], [1.87, 8.82, 7.35], [5.98, 10.53, 5.45], [4.07, 8.81, 6.08], [11.02, 5.61, 6.29], [9.69, 2.92, 5.49], [3.23, 5.29, 1.17], [3.21, 6.68, 7.55], [0.36, 2.68, 9.68], [6.73, 0.56, 9.3], [5.2, 5.05, 7.62], [6.82, 3.82, 6.23], [0.33, 10.66, 0.11], [1.1, 8.24, 3.34], [1.52, 7.34, 0.51], [0.07, 0.16, 8.67], [7.89, 7.54, 9.87], [7.08, 8.66, 1.9], [1.28, 5.58, 2.67], [10.2, 2.37, 0.71], [10.09, 1.98, 3.4], [5.27, 4.13, 0.15], [6.42, 1.84, 4.65], [4.82, 9.82, 2.52], [7.06, 5.19, 9.65], [4.49, 8.07, 0.57], [3.85, 2.75, 2.95], [3.0, 0.95, 5.01], [2.43, 1.1, 9.19], [5.34, 1.82, 7.17], [6.13, 10.45, 0.27], [5.54, 7.61, 8.35], [8.56, 4.43, 0.67]], "Si": [[0.93, 1.55, 8.61], [8.52, 8.18, 2.72], [6.96, 0.27, 4.5], [0.03, 9.49, 3.34], [5.31, 0.05, 10.19], [3.83, 4.71, 10.89], [3.73, 8.78, 1.8], [10.67, 10.32, 9.87], [3.01, 1.78, 10.63], [8.04, 6.2, 8.85], [2.82, 7.85, 6.44], [1.17, 4.08, 10.0], [8.16, 1.0, 10.05], [1.5, 11.01, 1.25], [6.28, 10.11, 1.84], [3.13, 2.43, 4.38], [1.65, 5.87, 1.12], [8.87, 2.96, 0.01], [5.73, 2.67, 5.87], [6.45, 5.42, 6.5], [4.58, 6.35, 8.42], [8.29, 4.96, 2.28], [9.03, 9.58, 5.3]]}}, "density": {"method": "The volume that VASP's r²SCAN+rVV10 gave after the learned potential's quench.", "known_error": "It was 4% from the measured density (root mean square) in 45 oxide glasses and dense films.", "g_per_cm3": 4.58}, "thermal_conductivity": {"method": "Calculated by the harmonic theory of Allen and Feldman, in r²SCAN+rVV10 without spin, by our plane-wave PAW DFT code. That relaxed the cell's atoms again at its volume, to 0.003 eV/Å, and found its force constants by perturbation theory, at 500 eV and Γ. They were interpolated to 4×4×4 wavevectors, with the long-ranged forces of the Born charges. A mode's diffusivity sums its couplings to the others by the heat flux, and we gave that sum's delta function a Gaussian's standard deviation of 1.3 meV, which is four spacings of the lower half of the modes. The modes have Bose–Einstein statistics, and the structure is frozen at every temperature. Anharmonicity, the long free paths of sound waves, any electrons' heat and a film's interfaces are left out.", "known_error": "It usually reads low, and it failed its check on films. For about 55 bulk oxide glasses at room temperature, it gave a median 0.8 of the measured value, and 0.65 to 1.1 for eight in ten. About a quarter of those were measured as diffusivities, which we multiplied by our own heat capacities. For 19 oxide and nitride films the median was 0.8 too, but that range was 0.5 to 1.6, and it predicted the changes between one laboratory's films no better than assuming none. In–Zn and In–Ga–Zn oxides read 0.45 to 0.75, and no oxide of Hf or Zr could be checked. Other temperatures are nearly unchecked, and the cold values can be much lower still, as Si₃N₄'s was at 100 K.", "at_300_k_w_per_m_k": 0.725, "along_x_y_and_z_at_300_k_w_per_m_k": [0.714, 0.775, 0.686], "by_temperature_w_per_m_k": {"100 K": 0.373, "150 K": 0.511, "200 K": 0.607, "250 K": 0.675, "300 K": 0.725, "400 K": 0.791, "500 K": 0.831, "600 K": 0.856}}, "dielectric_response": {"method": "Perturbation theory in r²SCAN+rVV10 by our DFT code, on a shifted 2×2×2 mesh, with the ions' part from the harmonic modes at Γ. One soft mode can dominate that part in a cell.", "known_error": "These weren't themselves checked against measurements. In 356 oxide cells both constants were a median 2% above those of a method in VASP, whose static constant erred by about 25% against measured oxides. That one was 1.6 to 1.8 times too high for five of nine films with much La or Zr, and only 0.4 to 0.6 of the four highest measured constants, those of Nb₂O₅, SrTa₂O₆, LaLuO₃ and a bismuth borate.", "electronic_dielectric_constant": 3.9, "static_dielectric_constant": 19.1, "mean_born_charges_e": {"B": 2.17, "La": 4.04, "N": -2.54, "O": -2.16, "Si": 3.18}}, "run_times": ["r²SCAN+rVV10 relaxation, perturbation theory with a field and Allen–Feldman sums in our DFT code (103 atoms): 522 s on 16 vCPUs (AMD EPYC)."]}